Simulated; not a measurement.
{"material": "amorphous WO₃", "defect": "electrons trapped by the film itself, singly and as a closed-shell pair", "method": "These results are calculated by density functional theory, in the hybrid HSE06 unless a key names another functional. The film is modelled by 6 periodic cells, with no surface, which were chosen from 7 for a low energy and a wide gap. First the learned potential PET-MAD-S 1.6 quenched them from the melt at about 70 K/ps, with springs to keep hot anions from pairing. r²SCAN then aged each by keeping whichever of over 100 local disturbances lowered it, and r²SCAN+rVV10 relaxed it to zero stress. Plain r²SCAN then relaxed its atoms once more. Each site is one cell, with the deepest trap that was found in it at each charge. A pair can lie elsewhere than a single carrier, or switch several bonds, so U needn't be one trap's. Our plane-wave PAW DFT code relaxed each charge at fixed volume and spin, first in r²SCAN (500 eV) from distorted starts and from the neighbouring charges' structures, and then in HSE06 (450 eV) from the best of those, at Γ. Spin–orbit coupling and zero-point motion are left out. Charged cells have Kumagai and Oba's correction, and vertical levels that of Gake et al., both in our own code, with the film's dielectric constants from perturbation theory in r²SCAN, at Γ in one to three of its cells.", "known_error": "In our tests, mostly on vacancies, H and main-group guests in oxides and nitrides, a site's thermodynamic level in HSE06 moved by 0.05 eV in VASP at the same structures (root mean square), by 0.2 in a cell four times as large, and by 0.2 with 60% more starts, which moved a mean of six sites by 0.1. Most hardly moved, and a few by 1 eV or more. Those starts moved HSE06's vertical levels by 0.4 eV, and formation energies in both HSE06 and r²SCAN by 0.2, apart from two sites in Si₃N₄. Where we compared them, HSE06's gaps of such cells lay from about 1.5 eV under measured ones (SiO₂ and AlN) to about 1 over (Nb₂O₅), so whether a level near an edge is in a real film's gap isn't settled.", "check_against_measurements": "In HSE06, eleven vertical levels in amorphous oxides were 0.9 eV from measured absorption, photoemission and detrapping energies (root mean square), which misses our bar of 0.6, though an absorption also has the attraction that these leave out. The error in a change was 1.2 eV, against 2.1 for predicting none. HSE06's thermodynamic levels in two silicate glasses failed against redox potentials in melts: under 80% of pairs were in order, and changes were worse than predicting none. A melt compensates each charge and these cells don't, and the errors follow the defect's charge, by about 1 eV for each unit.", "definitions": "A level is the Fermi level at which two relaxed charges are equal in energy, whatever barrier lies between them. A vertical level keeps the atoms of its first charge, and has no attraction between electron and hole. Each method's edges are its own highest filled and lowest empty levels of the same cell with nothing added. They can be tail states, and they and the film's own traps can lie on the miscoordinated atoms that a fast quench leaves. U is the level at which a charge gains an electron less that at which it loses one. A carrier counts as spread if under about half of it lies in a sphere of 15 atoms' volume. So small a cell can't hold a shallow, hydrogen-like state. A state with no unpaired electron is spin-restricted. Each method has its own state of each charge, which is the lowest that it found, except that one with a spread carrier has to be 0.7 eV lower to count. Charges that weren't tried can be lower, as the film itself can trap further carriers. A bond is any contact within 0.45 Å of the covalent radii's sum that no third atom bridges at over 80°. An atom's spin or share is that in its Voronoi cell.", "charges_tried": ["0", "−1", "−2"], "site": "4 of 6", "the_host_cells_atoms_by_number_of_bonds_in_r2scan": {"O": {"1": 19, "2": 57, "3": 5}, "W": {"4": 2, "5": 10, "6": 15}}, "structure_before_relaxing_made_from_the_r2scan_host": {"lattice_angstrom": [[11.431, 1.325, -2.055], [1.124, 13.928, 0.415], [-1.978, 0.511, 13.514]], "positions_angstrom": {"O1": [3.2, 6.25, 3.5], "O2": [7.05, 8.84, 0.23], "O3": [9.49, 2.51, 4.41], "O4": [0.54, 2.2, 6.27], "O5": [6.34, 2.39, -1.17], "O6": [10.69, 13.88, 4.27], "O7": [8.64, 14.05, 0.04], "O8": [5.62, 5.25, 11.25], "O9": [0.98, 9.41, 4.62], "O10": [8.27, 1.35, 2.01], "O11": [3.56, 6.27, 8.43], "O12": [8.55, 11.13, 5.32], "O13": [7.26, 13.14, 9.06], "O14": [10.4, 10.38, 7.37], "O15": [6.37, 2.67, 10.23], "O16": [5.33, 1.61, 7.97], "O17": [4.33, 9.61, 0.04], "O18": [4.48, 1.86, 2.09], "O19": [3.82, 9.11, 11.07], "O20": [3.67, 11.25, 3.36], "O21": [5.76, 5.22, 2.84], "O22": [-1.03, 11.6, 11.12], "O23": [11.24, 13.14, 6.63], "O24": [1.69, 2.3, 2.77], "O25": [0.17, 7.89, 0.88], "O26": [0.58, 6.69, 4.61], "O27": [1.44, 10.35, 10.63], "O28": [2.45, 7.39, 6.14], "O29": [1.41, 13.64, 7.34], "O30": [6.01, 12.01, 4.44], "O31": [4.66, 12.46, 0.79], "O32": [6.53, 11.62, 7.15], "O33": [4.87, 10.56, 9.06], "O34": [4.22, 13.76, 3.25], "O35": [3.7, 3.9, 9.62], "O36": [6.01, 10.63, 2.2], "O37": [5.68, 4.47, 7.84], "O38": [2.9, 1.15, 5.2], "O39": [2.17, 9.23, 2.4], "O40": [11.5, 11.4, 4.9], "O41": [1.48, 4.35, 5.12], "O42": [3.83, 5.21, 6.0], "O43": [-1.5, 8.32, 5.34], "O44": [10.07, 16.51, 0.05], "O45": [10.23, 1.67, 7.07], "O46": [4.93, 12.65, 12.96], "O47": [3.14, -0.08, 7.71], "O48": [6.78, 2.59, 3.75], "O49": [1.82, 11.63, 5.4], "O50": [3.94, 4.29, 1.57], "O51": [3.28, 2.9, 7.21], "O52": [2.55, 8.77, 8.72], "O53": [7.66, 11.94, 13.48], "O54": [3.45, 11.89, 10.87], "O55": [3.1, 14.53, 11.92], "O56": [1.32, 12.4, 12.23], "O57": [5.68, 14.54, 10.8], "O58": [2.41, 15.31, 9.29], "O59": [2.36, 11.25, 8.11], "O60": [0.99, 11.76, 2.71], "O61": [1.59, 10.38, 0.25], "O62": [7.95, 1.19, 8.62], "O63": [6.45, 11.77, 10.97], "O64": [7.92, 1.33, 5.91], "O65": [0.25, 7.52, 7.42], "O66": [6.55, 3.11, 1.23], "O67": [6.94, -0.07, 11.0], "O68": [8.9, 12.85, 7.01], "O69": [6.73, 13.31, 2.24], "O70": [5.19, 7.74, 2.18], "O71": [1.44, 5.14, 7.63], "O72": [2.03, 8.49, -1.16], "O73": [3.29, 6.58, 13.56], "O74": [4.15, 3.15, 4.1], "O75": [2.82, 6.93, 0.98], "O76": [1.2, 6.7, 9.9], "O77": [-1.05, 4.84, 6.06], "O78": [6.34, 14.09, 6.29], "O79": [-0.59, 3.18, 8.2], "O80": [7.76, 10.2, 9.12], "O81": [8.13, 13.72, 4.56], "W82": [-0.1, 1.39, 7.91], "W83": [6.54, 11.37, 9.06], "W84": [9.46, 15.22, 4.28], "W85": [5.48, 3.41, 2.76], "W86": [1.13, 11.89, 7.05], "W87": [3.16, 12.92, 12.4], "W88": [1.75, 8.44, 0.72], "W89": [5.01, 3.72, 10.87], "W90": [3.12, 1.65, 3.37], "W91": [6.05, 0.86, 9.54], "W92": [7.59, 1.82, 0.3], "W93": [2.4, 5.95, 5.01], "W94": [10.13, 11.55, 6.18], "W95": [0.28, 10.89, 12.04], "W96": [0.15, 8.14, 5.63], "W97": [5.65, 9.17, 1.14], "W98": [1.84, 7.11, 8.4], "W99": [6.77, 12.91, 12.43], "W100": [3.19, 10.18, 9.94], "W101": [3.9, 1.12, 6.79], "W102": [1.99, 10.71, 3.57], "W103": [5.31, 12.41, 2.5], "W104": [9.91, 14.45, 7.63], "W105": [0.3, 4.03, 6.68], "W106": [4.0, 4.58, 7.75], "W107": [4.41, 6.02, 1.5], "W108": [7.2, 12.54, 5.62]}}, "gap_in_hse06_ev": 3.85, "gap_in_r2scan_ev": 2.79, "levels": [{"charges": "0/−1", "above_valence_edge_in_hse06_ev": 3.47, "below_conduction_edge_in_hse06_ev": 0.38, "above_valence_edge_in_r2scan_ev": 2.69}, {"charges": "−1/−2", "above_valence_edge_in_hse06_ev": 3.94, "below_conduction_edge_in_hse06_ev": -0.08, "above_valence_edge_in_r2scan_ev": 2.95, "notes_on_hse06": ["Here it lies above the conduction edge, so charge −2 is at best metastable."]}, {"charges": "0/−2", "above_valence_edge_in_hse06_ev": 3.7, "below_conduction_edge_in_hse06_ev": 0.15, "above_valence_edge_in_r2scan_ev": 2.82}], "vertical_levels": [{"from_charge": "−1", "to_charge": "0", "above_valence_edge_in_hse06_ev": 2.79, "below_conduction_edge_in_hse06_ev": 1.06}, {"from_charge": "−2", "to_charge": "−1", "above_valence_edge_in_hse06_ev": 3.52, "below_conduction_edge_in_hse06_ev": 0.33}], "u_by_charge_in_hse06_ev": {"−1": 0.47}, "gained_by_the_glass_itself_in_hse06_ev": 0.06, "states_in_hse06": [{"charge": "0", "unpaired_electrons": 0, "lowest_of_the_charges_tried_at_fermi_levels": "below 3.47 eV", "other_minima": [{"uncorrected_energy_over_this_in_hse06_ev": 0.06, "unpaired_electrons": 0}], "unpaired_electrons_tried_in_either_method": [0], "starts": {"HSE06": 2, "r²SCAN": 2}, "largest_force_ev_per_angstrom": 0.033, "relaxed_positions_of_atoms_that_moved_over_0.15_angstrom": {"O2": [7.84, 8.62, 1.1], "O8": [5.77, 5.28, 11.21], "O14": [10.46, 10.49, 7.47], "O17": [5.53, 9.79, 0.0], "O19": [3.73, 8.86, 10.96], "O20": [3.69, 11.08, 3.46], "O22": [-0.86, 11.78, 11.04], "O24": [1.69, 2.15, 2.73], "O25": [0.16, 7.57, 0.79], "O30": [5.99, 11.99, 4.66], "O31": [4.78, 12.13, 1.03], "O32": [6.58, 11.61, 7.29], "O34": [4.29, 13.66, 3.34], "O36": [6.25, 10.51, 2.6], "O37": [5.71, 4.6, 7.71], "O39": [2.02, 9.28, 2.28], "O46": [5.12, 12.59, 13.04], "O53": [7.88, 12.06, 13.49], "O54": [3.46, 11.6, 11.02], "O55": [2.96, 14.02, 12.18], "O56": [1.42, 11.79, 12.64], "O60": [1.13, 11.87, 2.7], "O61": [1.15, 10.08, -0.01], "O69": [6.78, 13.2, 2.37], "O71": [1.22, 5.2, 7.51], "O72": [2.36, 8.35, -1.07], "O77": [-1.21, 4.69, 5.9], "W87": [3.33, 12.45, 12.66], "W88": [1.65, 8.33, 0.72], "W95": [0.23, 10.71, 11.97], "W97": [6.25, 9.1, 1.45], "W99": [6.92, 12.99, 12.48], "W100": [3.16, 10.03, 9.91], "W103": [5.42, 12.28, 2.71], "W105": [0.18, 4.02, 6.57], "W108": [7.23, 12.55, 5.77]}}, {"charge": "−1", "unpaired_electrons": 1, "carriers": "bound", "lowest_of_the_charges_tried_at_fermi_levels": "above 3.47 eV", "correction_included_in_hse06_ev": 0.0, "atoms_with_most_spin": [{"atom": "W100", "spin": 0.46, "bonds": "O at 1.67, O at 1.94, O at 1.95, O at 1.96, O at 2.02, O at 2.36 Å"}, {"atom": "W83", "spin": 0.15, "bonds": "O at 1.68, O at 1.83, O at 1.93, O at 1.94, O at 1.96 Å"}], "other_minima": [{"uncorrected_energy_over_this_in_hse06_ev": 0.1, "unpaired_electrons": 1}, {"uncorrected_energy_over_this_in_hse06_ev": 0.18, "unpaired_electrons": 1}], "unpaired_electrons_tried_in_either_method": [1], "starts": {"HSE06": 7, "r²SCAN": 8}, "largest_force_ev_per_angstrom": 0.018, "relaxed_positions_of_atoms_that_moved_over_0.15_angstrom": {"O2": [7.85, 8.52, 1.2], "O5": [6.44, 2.55, -1.19], "O8": [5.79, 5.33, 11.15], "O11": [3.39, 6.23, 8.32], "O14": [10.46, 10.5, 7.48], "O17": [5.62, 9.76, 0.02], "O19": [3.7, 8.75, 10.87], "O20": [3.71, 11.04, 3.48], "O22": [-0.8, 11.83, 11.05], "O24": [1.68, 2.1, 2.76], "O25": [0.14, 7.51, 0.81], "O26": [0.42, 6.72, 4.57], "O27": [1.37, 10.25, 10.51], "O28": [2.28, 7.38, 6.09], "O30": [6.0, 11.97, 4.68], "O31": [4.79, 12.08, 1.07], "O32": [6.64, 11.58, 7.29], "O33": [4.96, 10.51, 9.18], "O34": [4.32, 13.64, 3.36], "O35": [3.82, 3.98, 9.56], "O36": [6.29, 10.48, 2.64], "O37": [5.67, 4.63, 7.66], "O39": [1.99, 9.31, 2.24], "O41": [1.31, 4.34, 4.98], "O42": [3.67, 5.2, 5.93], "O43": [-1.57, 8.46, 5.25], "O44": [10.11, 16.62, 0.2], "O46": [5.09, 12.63, 13.05], "O52": [2.43, 8.72, 8.56], "O53": [7.83, 12.1, 13.55], "O54": [3.49, 11.53, 11.06], "O55": [2.82, 13.92, 12.17], "O56": [1.41, 11.63, 12.76], "O60": [1.16, 11.9, 2.69], "O61": [1.03, 9.98, -0.11], "O63": [6.58, 11.83, 11.07], "O65": [0.07, 7.59, 7.35], "O67": [6.98, 0.07, 11.03], "O69": [6.8, 13.18, 2.38], "O71": [1.16, 5.2, 7.44], "O72": [2.37, 8.3, -1.09], "O76": [1.07, 6.69, 9.78], "O77": [-1.28, 4.68, 5.87], "O78": [6.37, 14.06, 6.44], "O79": [-0.71, 3.18, 8.08], "O80": [7.79, 10.15, 9.31], "W83": [6.6, 11.32, 9.2], "W87": [3.29, 12.38, 12.67], "W88": [1.59, 8.34, 0.69], "W93": [2.24, 5.94, 4.96], "W95": [0.25, 10.64, 11.9], "W97": [6.27, 9.06, 1.5], "W98": [1.68, 7.11, 8.28], "W99": [6.87, 13.0, 12.5], "W100": [3.21, 10.01, 9.89], "W103": [5.44, 12.25, 2.74], "W105": [0.12, 4.01, 6.53], "W108": [7.24, 12.55, 5.79]}}, {"charge": "−2", "unpaired_electrons": 0, "carriers": "bound", "correction_included_in_hse06_ev": 0.06, "trapped_pairs": [{"what": "a pair of electrons", "mainly_on": [{"atom": "W100", "share": 0.18, "bonds": "O at 1.67, O at 1.90, O at 1.91, O at 1.99, O at 2.04, O at 2.36 Å"}, {"atom": "W83", "share": 0.14, "bonds": "O at 1.68, O at 1.85, O at 1.90, O at 1.97, O at 1.98 Å"}, {"atom": "W99", "share": 0.12, "bonds": "O at 1.68, O at 1.88, O at 1.89, O at 1.98, O at 2.00, O at 2.56 Å"}, {"atom": "W87", "share": 0.1, "bonds": "O at 1.68, O at 1.85, O at 1.86, O at 1.98, O at 2.05, O at 2.31 Å"}]}], "unpaired_electrons_tried_in_either_method": [0], "starts": {"HSE06": 2, "r²SCAN": 13}, "largest_force_ev_per_angstrom": 0.044, "relaxed_positions_of_atoms_that_moved_over_0.15_angstrom": {"O1": [3.02, 6.26, 3.48], "O2": [7.83, 8.44, 1.23], "O5": [6.48, 2.6, -1.2], "O7": [8.66, 14.2, 0.04], "O8": [5.81, 5.36, 11.1], "O11": [3.35, 6.23, 8.29], "O14": [10.46, 10.49, 7.48], "O17": [5.61, 9.71, 0.04], "O19": [3.68, 8.7, 10.81], "O20": [3.71, 11.0, 3.48], "O22": [-0.79, 11.83, 11.05], "O24": [1.66, 2.04, 2.8], "O25": [0.13, 7.46, 0.83], "O26": [0.37, 6.73, 4.56], "O27": [1.36, 10.25, 10.49], "O28": [2.23, 7.39, 6.07], "O30": [6.02, 11.92, 4.68], "O31": [4.8, 12.04, 1.1], "O32": [6.66, 11.55, 7.29], "O33": [4.95, 10.51, 9.19], "O34": [4.35, 13.61, 3.39], "O35": [3.81, 4.0, 9.55], "O36": [6.32, 10.46, 2.64], "O37": [5.64, 4.64, 7.61], "O39": [1.98, 9.31, 2.21], "O41": [1.25, 4.35, 4.95], "O42": [3.61, 5.2, 5.91], "O43": [-1.61, 8.48, 5.23], "O44": [10.13, 16.63, 0.24], "O46": [5.07, 12.61, 13.03], "O52": [2.4, 8.72, 8.52], "O53": [7.79, 12.08, 13.58], "O54": [3.49, 11.44, 11.09], "O55": [2.77, 13.84, 12.14], "O56": [1.37, 11.54, 12.82], "O58": [2.31, 15.45, 9.21], "O60": [1.19, 11.92, 2.68], "O61": [0.95, 9.91, -0.16], "O63": [6.59, 11.83, 11.08], "O65": [0.02, 7.6, 7.33], "O67": [7.01, 0.09, 11.03], "O69": [6.82, 13.16, 2.37], "O71": [1.1, 5.21, 7.4], "O72": [2.36, 8.27, -1.1], "O76": [1.05, 6.69, 9.76], "O77": [-1.34, 4.7, 5.83], "O79": [-0.76, 3.18, 8.04], "O80": [7.79, 10.11, 9.36], "W83": [6.62, 11.31, 9.25], "W87": [3.26, 12.33, 12.7], "W88": [1.56, 8.33, 0.67], "W89": [5.12, 3.85, 10.79], "W93": [2.18, 5.94, 4.95], "W95": [0.25, 10.59, 11.87], "W96": [0.02, 8.22, 5.54], "W97": [6.27, 9.03, 1.52], "W98": [1.65, 7.13, 8.25], "W99": [6.84, 12.99, 12.54], "W100": [3.24, 10.01, 9.87], "W103": [5.48, 12.24, 2.76], "W105": [0.06, 4.02, 6.5], "W108": [7.22, 12.52, 5.84]}}]}